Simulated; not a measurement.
{"formula": "MgNiRuGe", "space_group": "F-43m", "property": "orbital make-up of the electronic states", "method": {"name": "r²SCAN, with Löwdin's projections of the states", "program": "our DFT code", "known_error": "In our tests on 61 crystals, our DFT code and VASP agreed within 0.05 eV on a centre and 1 point on a share nine times in ten, but another choice of orbitals often changes a share by 10 to 60% of itself, and typically moves a centre by 0.1 eV, or by 0.3 for an early metal's d and 0.7 for a metal's p."}, "notes": ["Our DFT code projects the states on free atoms' orbitals, made orthogonal by Löwdin's method, and our own script averages over energy, so counts and shares are approximate.", "A shell's centre is the mean energy of the middle 80% of its filled states, over all its element's atoms, and its marks are the means around their 10% and 90% points. Its count includes its share of the bonds, so a formally empty shell has one too.", "Energies are from the Fermi level, and states are counted down to −12 eV, or −17 for Ge 4s and Ge 4p. A shell may have gaps between its marks, so its centre is a mean and needn't be a level. Weight in a distant band can pull a mark far out, and the centre too.", "Densities of states are of both spins, and are converged to about 5%, except beside narrow peaks and in dips. Those at the Fermi level are averaged over about 0.1 eV, so beside a steep edge they take in its tail.", "The rest of the states lies in shells that aren't named, such as most elements' outer s, or in no orbital, as between the atoms. Most metals' empty p shells aren't projected on, so their neighbours' counts and shares take in part of that weight."], "values": {"filled_shells": {"Ni 3d": {"electrons_per_atom": 9.0, "centre_eV": -2.36, "lower_mark_eV": -3.8, "upper_mark_eV": -1.4}, "Ru 4d": {"electrons_per_atom": 7.9, "centre_eV": -2.62, "lower_mark_eV": -5.2, "upper_mark_eV": -1.1}, "Ge 4s": {"electrons_per_atom": 1.4, "centre_eV": -10.22, "lower_mark_eV": -11.3, "upper_mark_eV": -6.5}, "Ge 4p": {"electrons_per_atom": 3.2, "centre_eV": -4.79, "lower_mark_eV": -6.7, "upper_mark_eV": -2.2}}, "states_at_the_fermi_level_per_eV_per_atom": 0.45, "mean_states_per_eV_per_atom_in_ranges_from_the_fermi_level": {"−1.5 to 0 eV": 0.54, "−0.3 to 0 eV": 0.32, "0 to 0.3 eV": 0.53, "0 to 1.5 eV": 0.49}, "shares_at_the_fermi_level_percent": {"Ru 4d": 42, "Ni 3d": 33, "Ge 4p": 14, "Ge 4s": 1, "the rest": 9}, "states_at_the_fermi_level_per_eV_per_atom_of_its_element": {"Ni 3d": 0.59, "Ru 4d": 0.76, "Ge 4s": 0.021, "Ge 4p": 0.26}}, "structure": {"cell": {"a": 5.946}, "sites": [["Mg", "4a", 0, 0, 0], ["Ni", "4c", 0.25, 0.25, 0.25], ["Ru", "4d", 0.75, 0.75, 0.75], ["Ge", "4b", 0.5, 0.5, 0.5]], "relaxed_in": "r²SCAN", "starting_structure": "a calculated one from the Open Quantum Materials Database"}, "ground_state": {"method": "r²SCAN", "program": "our DFT code", "energy_above_hull_meV_per_atom": 110, "magnetic_order": "none"}, "notes_on_the_results": {"notes": ["Within 1.5 eV of the Fermi level the density of states, per eV and atom and averaged over about 0.1 eV, is highest (1.53) at the lower end of that range. Within 1.5 eV of the Fermi level it is lowest (0.18) at −0.30 eV."]}, "run_times": {"this_property": ["Our DFT code, r²SCAN single point with density of states (4 atoms, 10×10×10 k-mesh, 19×19×19 k-mesh for the density of states): 17 s on 4 vCPUs (AMD EPYC)."]}}